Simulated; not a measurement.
{"series": "Ions by the loss of NEt2 from HfClₙ(NEt2), in the gas", "what_changes": "the number of Cl ligands, n", "about": "These values are gathered from the members' own records, and the series may have further members that aren't given here. A pair of members is compared in the methods that have both. The methods disagree on it if two put it in opposite orders, each by more than any stated margin, and it's otherwise too close to tell if one is within that margin. Signs are counted likewise. A percentage is null where the mean size is within the margin. Agreement between methods doesn't show that they're right.", "quantities": [{"quantity": "the threshold at 0 K of dissociative attachment, with the electron on what is lost, in eV", "methods_and_checks": ["A threshold is the least energy that an electron has to bring for the parts at rest, with no barrier or resonance calculated, and a negative one means that the step gives out energy. Single points in PySCF, in a triple-zeta basis with diffuse functions (quadruple zeta for CCSD(T)), on ωB97X-D3(BJ) structures, with a shared spin–orbit shift and, unless the value is vertical, zero-point energy. A member may never have been made. Each ion has the lowest form that any start reached. Other isomers weren't searched for, and may lie lower. Thresholds of attachment aren't checked against measurements."], "members": [{"member": "e⁻ + Hf(NEt2) → Hf + NEt2⁻", "note": "One determinant may give only part of the spin–orbit lowering of the free Hf, so thresholds that produce it may be too high.", "ωB97M-V": 3.16, "PBE0-D3(BJ)": 3.26, "r²SCAN-D4": 3.2, "B2GP-PLYP-D3(BJ)": 3.34, "CCSD(T)": 3.26}, {"member": "e⁻ + HfCl2(NEt2) → HfCl2 + NEt2⁻", "note": "In the reference determinant of B2GP-PLYP-D3(BJ), HfCl2 is a mixture of spins (⟨S²⟩ is 0.64, against 0.00 for a pure singlet), which makes B2GP-PLYP-D3(BJ) less sure.", "ωB97M-V": 3.26, "PBE0-D3(BJ)": 3.5, "r²SCAN-D4": 3.52, "B2GP-PLYP-D3(BJ)": 3.54}, {"member": "e⁻ + HfCl3(NEt2) → HfCl3 + NEt2⁻", "ωB97M-V": 3.56, "PBE0-D3(BJ)": 3.53, "r²SCAN-D4": 3.42, "B2GP-PLYP-D3(BJ)": 3.7}], "agreement": {"margin": 0.05, "all methods": {"on_each_member's_sign": {"agree": 3, "disagree": 0}, "on_each_pair's_order": {"agree": 2, "disagree": 1}}, "PBE0-D3(BJ) against ωB97M-V": {"on_each_member's_sign": {"agree": 3, "disagree": 0}, "on_each_pair's_order": {"agree": 2, "disagree": 0, "too_close_to_tell": 1}, "mean_difference": 0.103, "mean_absolute_difference_as_percent_of_the_mean_size": 3.7, "mean_absolute_difference_in_changes_between_members_as_percent_of_their_mean_size": 67.5}, "r²SCAN-D4 against ωB97M-V": {"on_each_member's_sign": {"agree": 3, "disagree": 0}, "on_each_pair's_order": {"agree": 2, "disagree": 1}, "mean_difference": 0.0533, "mean_absolute_difference_as_percent_of_the_mean_size": 4.4, "mean_absolute_difference_in_changes_between_members_as_percent_of_their_mean_size": 100.0}, "B2GP-PLYP-D3(BJ) against ωB97M-V": {"on_each_member's_sign": {"agree": 3, "disagree": 0}, "on_each_pair's_order": {"agree": 3, "disagree": 0}, "mean_difference": 0.2, "mean_absolute_difference_as_percent_of_the_mean_size": 6.0, "mean_absolute_difference_in_changes_between_members_as_percent_of_their_mean_size": 35.0}}}, {"quantity": "the threshold at 0 K of dissociative ionisation, in eV", "methods_and_checks": ["A threshold is the least energy that an electron has to bring for the parts at rest, with no barrier or resonance calculated, and a negative one means that the step gives out energy. Single points in PySCF, in a triple-zeta basis with diffuse functions (quadruple zeta for CCSD(T)), on ωB97X-D3(BJ) structures, with a shared spin–orbit shift and, unless the value is vertical, zero-point energy. A member may never have been made. Each ion has the lowest form that any start reached. Other isomers weren't searched for, and may lie lower. The check that follows covers only the members that are marked as within it. On 16 measured thresholds of dissociative ionisation (of halomethanes, three hydrides and three carbonyls), ωB97M-V is off by a mean of 0.25 eV (2.1%), which passes the limit of 3% that was set beforehand, as do its trends."], "members": [{"member": "e⁻ + Hf(NEt2) → Hf⁺ + NEt2 + 2 e⁻", "note": "In ωB97M-V, Hf⁺ is a mixture of spins (⟨S²⟩ is 0.91, against 0.75 for a pure doublet), and no energy is corrected for that. One determinant may give only part of the spin–orbit lowering of the free Hf⁺, so thresholds that produce it may be too high.", "ωB97M-V": 10.28, "PBE0-D3(BJ)": 10.42, "r²SCAN-D4": 10.35, "B2GP-PLYP-D3(BJ)": 10.51, "CCSD(T)": 10.42}, {"member": "e⁻ + HfCl2(NEt2) → HfCl2⁺ + NEt2 + 2 e⁻", "ωB97M-V": 11.58, "PBE0-D3(BJ)": 11.48, "r²SCAN-D4": 11.47, "B2GP-PLYP-D3(BJ)": 11.67}, {"member": "e⁻ + HfCl3(NEt2) → HfCl3⁺ + NEt2 + 2 e⁻", "ωB97M-V": 12.0, "PBE0-D3(BJ)": 11.86, "r²SCAN-D4": 11.8, "B2GP-PLYP-D3(BJ)": 12.13}], "agreement": {"margin": 0.05, "all methods": {"on_each_member's_sign": {"agree": 3, "disagree": 0}, "on_each_pair's_order": {"agree": 3, "disagree": 0}}, "PBE0-D3(BJ) against ωB97M-V": {"on_each_member's_sign": {"agree": 3, "disagree": 0}, "on_each_pair's_order": {"agree": 3, "disagree": 0}, "mean_difference": -0.0333, "mean_absolute_difference_as_percent_of_the_mean_size": 1.1, "mean_absolute_difference_in_changes_between_members_as_percent_of_their_mean_size": 16.3}, "r²SCAN-D4 against ωB97M-V": {"on_each_member's_sign": {"agree": 3, "disagree": 0}, "on_each_pair's_order": {"agree": 3, "disagree": 0}, "mean_difference": -0.08, "mean_absolute_difference_as_percent_of_the_mean_size": 1.1, "mean_absolute_difference_in_changes_between_members_as_percent_of_their_mean_size": 15.7}, "B2GP-PLYP-D3(BJ) against ωB97M-V": {"on_each_member's_sign": {"agree": 3, "disagree": 0}, "on_each_pair's_order": {"agree": 3, "disagree": 0}, "mean_difference": 0.15, "mean_absolute_difference_as_percent_of_the_mean_size": 1.3, "mean_absolute_difference_in_changes_between_members_as_percent_of_their_mean_size": 8.1}}}, {"quantity": "the threshold at 0 K of dissociative attachment, with the electron on what remains, in eV", "methods_and_checks": ["A threshold is the least energy that an electron has to bring for the parts at rest, with no barrier or resonance calculated, and a negative one means that the step gives out energy. Single points in PySCF, in a triple-zeta basis with diffuse functions (quadruple zeta for CCSD(T)), on ωB97X-D3(BJ) structures, with a shared spin–orbit shift and, unless the value is vertical, zero-point energy. A member may never have been made. Each ion has the lowest form that any start reached. Other isomers weren't searched for, and may lie lower. Thresholds of attachment aren't checked against measurements."], "members": [{"member": "e⁻ + HfCl2(NEt2) → HfCl2⁻ + NEt2", "ωB97M-V": 2.67, "PBE0-D3(BJ)": 2.8, "r²SCAN-D4": 2.88, "B2GP-PLYP-D3(BJ)": 2.86}, {"member": "e⁻ + HfCl3(NEt2) → HfCl3⁻ + NEt2", "ωB97M-V": 2.88, "PBE0-D3(BJ)": 2.91, "r²SCAN-D4": 2.92, "B2GP-PLYP-D3(BJ)": 3.04}], "agreement": {"margin": 0.05, "all methods": {"on_each_member's_sign": {"agree": 2, "disagree": 0}, "on_each_pair's_order": {"agree": 0, "disagree": 0, "too_close_to_tell": 1}}, "PBE0-D3(BJ) against ωB97M-V": {"on_each_member's_sign": {"agree": 2, "disagree": 0}, "on_each_pair's_order": {"agree": 1, "disagree": 0}, "mean_difference": 0.08, "mean_absolute_difference_as_percent_of_the_mean_size": 2.9, "mean_absolute_difference_in_changes_between_members_as_percent_of_their_mean_size": 47.6}, "r²SCAN-D4 against ωB97M-V": {"on_each_member's_sign": {"agree": 2, "disagree": 0}, "on_each_pair's_order": {"agree": 0, "disagree": 0, "too_close_to_tell": 1}, "mean_difference": 0.125, "mean_absolute_difference_as_percent_of_the_mean_size": 4.5, "mean_absolute_difference_in_changes_between_members_as_percent_of_their_mean_size": 81.0}, "B2GP-PLYP-D3(BJ) against ωB97M-V": {"on_each_member's_sign": {"agree": 2, "disagree": 0}, "on_each_pair's_order": {"agree": 1, "disagree": 0}, "mean_difference": 0.175, "mean_absolute_difference_as_percent_of_the_mean_size": 6.3, "mean_absolute_difference_in_changes_between_members_as_percent_of_their_mean_size": 14.3}}}]}